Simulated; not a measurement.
{"formula": "RhGa6", "space_group": "C2/c", "property": "electric field gradients and quadrupole couplings", "method": {"name": "r²SCAN", "program": "dft", "known_error": "In our tests on 74 crystals, 83 quadrupole couplings of various elements lay typically 10% from the measured ones, and within 25% four times in five, though small ones can be far off."}, "notes": ["The gradients are for atoms at rest. Vzz is the tensor's principal value of largest size. A coupling is the size of eQVzz/h, for the isotope's tabulated quadrupole moment Q (Stone, IAEA, INDC(NDS)-0833, 2021). A site's number counts its element's sites in the structure's order."], "caution": "Some of these results are doubtful; see the notes after them.", "structure": {"cell": {"a": 8.133, "b": 6.364, "c": 8.958, "beta": 100.44}, "sites": [["Rh", "4e", 0, 0.0643, 0.25], ["Ga", "8f", 0.0582, 0.4053, 0.3971], ["Ga", "8f", 0.1533, 0.0791, 0.0073], ["Ga", "8f", 0.1774, 0.2765, 0.7143]], "relaxed_in": "r²SCAN", "starting_structure": "a calculated one from the Alexandria database"}, "values": {"sites": {"Rh": {"Vzz_1e21_V_per_m2": -2.14, "asymmetry": 0.79}, "Ga1": {"Vzz_1e21_V_per_m2": -5.79, "asymmetry": 0.42, "Vzz_axis": "at 39° to its shortest bond (to Ga)", "isotope": "69Ga", "quadrupole_coupling_size_MHz": 23.9, "highest_NQR_line_MHz": 12.3}, "Ga2": {"Vzz_1e21_V_per_m2": 5.52, "asymmetry": 0.78, "Vzz_axis": "at 82° to its shortest bond (to Rh)", "isotope": "69Ga", "quadrupole_coupling_size_MHz": 22.8, "highest_NQR_line_MHz": 12.5}, "Ga3": {"Vzz_1e21_V_per_m2": -5.11, "asymmetry": 0.64, "Vzz_axis": "towards a neighbouring Rh", "isotope": "69Ga", "quadrupole_coupling_size_MHz": 21.1, "highest_NQR_line_MHz": 11.3}}}, "ground_state": {"method": "r²SCAN", "program": "dft", "energy_above_hull_meV_per_atom": 82, "magnetic_order": "none"}, "notes_on_the_results": {"notes": ["By Löwdin's projections, Ga1's p orbital along the axis of Vzz holds 0.74 electrons, and the two across it 0.65 each on average; Ga2's p orbital along the axis of Vzz holds 0.59 electrons, and the two across it 0.71 each on average; Ga3's p orbital along the axis of Vzz holds 0.67 electrons, and the two across it 0.56 each on average. These counts move charge from anions to cations, so they compare only between sites with like neighbours, and to about 0.03 electron. In our tests an imbalance of under 0.2 electron followed the gradient poorly.", "At Rh, a coarser mesh of k-points may change the gradient by up to a quarter, or by 0.04 × 10²¹ V/m² where it is small."]}, "run_times": {"this_property": ["r²SCAN single point with electric field gradients, 2 runs (14 atoms): 18 s (384 k-points) and 23 s (864 k-points) on 16 vCPUs (AMD EPYC).", "r²SCAN single point (14 atoms, 384 k-points): 20 s on 16 vCPUs (AMD EPYC).", "Together these used 16 vCPU-minutes."]}}